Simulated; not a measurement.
{"title": "Selective deposition: a molecule's loss from a full layer of SiMe₂Cl₂ [dichlorodimethylsilane] on bare Ru(0001), by heat", "notation": "A star marks what is bound to the surface. Where an atom or a bond is called the face's, it may be the layer's.", "scope": "Only a few sorts of loss were searched, and “the by-product” is whatever leaves the layer. The molecule's going back as it came isn't among them. What a scission leaves on the metal wasn't followed further.", "series": [{"series": "Selective deposition: a molecule's loss from a layer of SiMe₂Cl₂ [dichlorodimethylsilane] on each surface, by heat", "what_changes": "the surface"}, {"series": "Selective deposition: a molecule's loss from a layer of each inhibitor on bare Ru(0001), by heat", "what_changes": "the inhibitor"}], "method": {"slab": "The slab was cut from the bulk crystal, with 4 atomic layers. The lowest 2 are held at the bulk's places. Its pattern was then repeated in a wider cell. It carries a layer of SiC₂H₅Cl₂ from SiMe₂Cl₂, held by C–Ru and Cl–Ru bonds (SiMe₂Cl₂ → SiC₂H₅Cl₂* + ½ H₂), with 4 in the cell, or 2.5 per nm². Learned potentials proposed that packing, and it's full by our own criterion. For each sort of loss up to three molecules were tried, from the half that the potential finds better held (or the nearest pairs, for a disulfide), and the easiest is given. A weaker one may go sooner, and the last ones later. For this record DFT relaxed all but the 50 held atoms of the slab's 140 (Ru₁₀₀Si₄C₈H₂₀Cl₈), in a periodic cell of 13.49 by 13.49 Å at 120° (1.57 nm²) that is 27.5 Å high.", "dft": "Plane-wave PAW DFT, with a cutoff of 510 eV (around which the plane waves fade out), a 2×2 mesh of k-points shifted from Γ by 0.5 and 0.5 of a step, Gaussian smearing of 0.2 eV and a dipole correction. Structures were converged on r²SCAN+rVV10's own forces, to 0.03 eV/Å unless a doubt says otherwise, by our optimiser, in which a learned potential only chooses the next point. Each energy is then a single point with a search for lower electronic states, magnetic ones included. The values in optB88-vdW, rev-vdW-DF2 and RPBE are such single points on r²SCAN+rVV10's structures, and not those methods' own minima or saddles. RPBE has no dispersion term, so can put a state that dispersion binds, as it does a large adsorbed molecule, far too high.", "search_for_reactions": "The sorts of reaction were chosen by rule, from the molecule's groups and the face's sites. Each was searched with the potential PET-MAD (PET-MAD-S 1.6, learned from r²SCAN without spin), with D3(BJ) added, from many conformers at a few sites of each kind, by climbing from half-made bonds and by driving them. DFT followed the likeliest paths of the likeliest sorts, going by their tops and by how firmly their products are held. A product is its own path's, and a lower one may lie at another site. No barrier was searched for between the layer and a path's own start. A lower path, or another reaction altogether, may exist.", "states": "All of these are r²SCAN+rVV10's, unless a key names another method. An atom's number is its place in the cell, and a bonded neighbour is any atom within about 1.3 times the sum of the covalent radii, which at a saddle can be a mere contact. Energies count from the surface before the step, with any arriving gas far away. The dipole is the whole cell's, and is positive where its positive end is on top. Positions are those of the molecule and the atoms that hold it, with the vacuum along +z."}, "known_errors": ["This method's transition states missed our check against measurements: r²SCAN+rVV10 put 18 of 19, mostly of small molecules on silicon and metals, lower against the gas than experiments do, and was off by 0.38 eV on average (76% of their mean size, or 3.7 decades in a rate at 250 °C), and rev-vdW-DF2 by 0.30 eV (59%). A second check judged r²SCAN+rVV10's mean errors by pass marks that we fixed beforehand. Its measurements are mostly of small molecules, and its desorptions mostly of weakly bound ones, near 200 K. The 55 free-energy barriers to desorption from metals were 22% off, mostly too high, which passes, but is no better than guessing one value for all (rev-vdW-DF2 was 30% off, mostly too low, and misses). Without Au and Ag r²SCAN+rVV10's error is 32%, which would miss. The 31 on bare oxides and graphite were 18% off, which passes (rev-vdW-DF2 was 29% off, and misses). The 20 prefactors of desorption were 1.5 decades off, mostly too high, which only just passes, but is no better than guessing one value for all. The 16 free-energy barriers to a first reaction on metals were 26% off, mostly too low, which misses (rev-vdW-DF2 was 26% off, mostly too low, and misses). The 14 free-energy barriers to a layer's decomposition on metals were 51% off, mostly too high, which misses, and is no better than guessing one value for all (rev-vdW-DF2 was 50% off, and misses). The worst was four times too high, in a perfect layer that left its fragments no free site, and 3 more layers gave no value. The 10 chances that a precursor reacts at a collision were 4.2 decades off, too high in 8, which misses, and is no better than guessing one value for all (rev-vdW-DF2 was 4.0 decades off, too high in 8, and misses). About half of those references are our estimates from the dose that saturates a face, whereas the calculation is for its best site. The 12 chances that H₂ or CH₄ reacts at a collision with a metal were 1.6 decades off, too high in 12, which passes (rev-vdW-DF2 was 1.0 decades off, too high in 10, and passes). The 43 full layers' densities were 27% off, which misses. On metals the outcome was right for 42 of 43 molecules that react on heating, and 18 of 27 that leave whole, which misses. Another 5 of its slowest cases hadn't ended. No rate was checked for a precursor of Mo, Ru or Hf, on a native oxide, or for any precursor on a layer.", "Outside the rates, energies are electronic ones, extrapolated to no smearing, with no zero-point, thermal or entropy terms and no spin–orbit coupling. They hold for this slab and coverage, and the slab's size wasn't varied for this case.", "The layer is one small, perfect patch, and its neighbours' rearranging adds noise to every energy. A molecule beside a gap, a step or an earlier loss may go much sooner. One that has made further bonds to the face or to its neighbours, which this layer leaves out, may go much later.", "These are calculated steps on ideal slabs, and no forecast of whether or where a film grows, even where the methods agree. A rule that we built on such steps called 22 of 50 published cases of selective deposition rightly (44%), where always saying “no selectivity” gets 25."], "doubts": ["Only the scission of one of each molecule's Si–C bonds was searched. Its other bonds may part far sooner.", "Some of these results are doubtful; see the notes after them."], "reactions": [{"sort": "Si–C scission, with which other bonds in the layer change too", "equation": "SiC₂H₅Cl₂* → SiCH₃Cl* + CH₂* + Cl*", "reacting_bonds": {"where_the_path's_search_began": "with the Si brought to a Ru atom bonded to one Cl and nine Ru, for the first molecule that was tried", "bonds_to_break": ["Si131–C132"], "pairs_that_the_search_drew_together": ["Si131–Ru76"]}, "outcome": "No barrier was found along this path. DFT followed it downhill to the reacted state. It starts 0.00 eV above the surface before the step. That took a rough scan of the bonds' lengths out of a shallow minimum, which rose by no more than 0.01 eV.", "doubts": ["Some of these results are doubtful; see the notes after them."], "values": [{"quantity": "reaction energy with all the products on the surface, from the surface before it", "eV": {"r²SCAN+rVV10": -1.34, "optB88-vdW": -1.09, "rev-vdW-DF2": -1.26, "RPBE": -0.76}, "agreement": "The slab's 3 methods with dispersion agree on the sign, and span 0.25 eV, or 19% of r²SCAN+rVV10's value. RPBE, without dispersion, has the same sign as r²SCAN+rVV10."}], "states": [{"state": "the path's start", "is": "a minimum", "energy_eV": 0.0, "lengths_Å": {"Si131–C132": 1.85, "Si131–Ru76": 3.41}}, {"state": "the path's end", "is": "a minimum", "energy_eV": -1.34, "lengths_Å": {"Si131–C132": 2.73, "Si131–Ru76": 2.88}, "bonded_neighbours_Å": {"Ru76": "Cl140 2.54, 9 Ru at 2.59 to 2.77", "Si131": "C135 1.87, Cl140 2.24, Ru80 2.28, Ru96 2.36", "C132": "H134 1.10, H133 1.16, Ru84 2.07, Ru80 2.09, Ru85 2.26"}, "bader_charges_e": {"Ru76": 0.1, "Si131": 1.82, "C132": -0.51}, "work_function_eV": 3.78, "dipole_e_Å": 1.17, "other_bonds_since_the_reactants": "Ru80–Si131, Ru84–C132, Ru88–Cl119, Ru92–Cl139, Ru96–Si131 and Ru97–Cl139 formed, and Si131–Cl139 parted"}], "positions_Å": {"the path's end": "Ru76 12.07 0.80 12.36; Ru80 14.84 0.85 12.39; Ru84 16.14 3.09 12.33; Ru85 13.49 3.12 12.29; Ru96 13.46 -1.59 12.44; Si131 14.01 -0.18 14.25; C132 14.94 2.36 13.84; H133 13.91 2.80 14.14; H134 15.44 2.34 14.81; C135 14.57 -0.76 15.94; Cl140 12.13 0.84 14.90"}, "notes_on_the_results": {"doubts": ["By the path's end, Ru88–Cl119 formed, and Si131–Cl139 parted too. The energies include that."]}}], "rates": {"about": "Rates are by transition-state theory, from each named method's energies on r²SCAN+rVV10's structures, with a value for each temperature. The spread is the range of the methods' logarithms. rev-vdW-DF2 and optB88-vdW are close kin, so their agreement shows little. Gases are ideal, with their translation, rigid rotation, symmetry number and spin. Estimated vibrations come from a rule of ours, which turns a gas's rigid motions into soft vibrations and is fitted to calculated ones, so their prefactors are only typical ones. On 919 calculated states, most of them outside that fit, it misses the free energy's thermal part by 12% on average (about 13-fold in a rate at 280 °C), and by far more with bulky ligands, so it's shifted to match a like calculated state where there is one. “At once” marks a constant over kT/h, about 10¹³ s⁻¹, where this theory fails and no spread is given. A reaction's rate is how fast an unreacted site is converted for good, if that were its only reaction. A product can fall back until its by-product leaves, or until a further step uses it up, which is assumed to take a second. Only the time that a site spends unreacted is counted, so a rate can exceed that step's. Tunnelling, other conformers and a weakly bound molecule's free gliding are left out, so the spread isn't the whole error. These are single steps on an ideal face, and not rates of growth.", "celsius": [150, 250, 350, 450], "reactions": [{"equation": "SiC₂H₅Cl₂* → SiCH₃Cl* + CH₂* + Cl*", "note": "No barrier was found on the path to its product. By r²SCAN+rVV10 at 350 °C its product mostly falls back, so its rate rests on the assumed further step, and would be higher if that is quicker, as when its parts move apart on the metal or one of them desorbs.", "vibrations": "estimated", "log10_rate_of_first_reaching_its_product_per_site_per_second": {"r²SCAN+rVV10": [12.9, 13.0, 13.1, 13.2], "rev-vdW-DF2": [12.9, 13.0, 13.1, 13.2], "optB88-vdW": [12.9, 13.0, 13.1, 13.2], "spread": [0.0, 0.0, 0.0, 0.0]}, "log10_rate_per_site_per_second": {"r²SCAN+rVV10": [12.9, 12.6, 10.8, 9.3], "rev-vdW-DF2": [12.9, 12.1, 10.2, 8.8], "optB88-vdW": [12.7, 10.5, 8.8, 7.6], "spread": [0.2, 2.1, 2.0, 1.7]}}]}, "notes_on_the_results": {"doubts": ["In SiC₂H₅Cl₂* → SiCH₃Cl* + CH₂* + Cl* nothing was followed to the gas. Its products lie where the path ended, which may be far above their lowest places. So the molecule may decompose nearly as fast as it crosses that top.", "The layer stops before it's crowded, as one more molecule reacted further. Its open sites may make a loss far easier than in a denser layer.", "Of the layer's molecules, 1 broke further as it was packed. Only the others were tried, and the best held of those where the better-held half has none."]}, "run_times": ["r²SCAN+rVV10 relaxation, with the learned potential PET-MAD choosing the steps, 2 runs (140 atoms): 575 to 796 s each on 16 vCPUs (Intel Xeon).", "r²SCAN+rVV10 single point, with a search for lower electronic states, 4 runs (140 atoms): 1,955 to 3,566 s each on 16 vCPUs (AMD EPYC, Intel Xeon).", "search for the step's paths with the learned potential PET-MAD and D3(BJ) (140 atoms): 1,489 s on 32 vCPUs (AMD EPYC).", "r²SCAN+rVV10 search for saddles and their ends in the DFT code, with the learned potential PET-MAD choosing the steps (140 atoms): 6,756 s on 16 vCPUs (Intel Xeon).", "rev-vdW-DF2 single point, with a search for lower electronic states, 2 runs (140 atoms): 932 to 1,537 s each on 16 vCPUs (AMD EPYC, Intel Xeon).", "optB88-vdW single point, with a search for lower electronic states, 2 runs (140 atoms): 856 to 933 s each on 16 vCPUs (AMD EPYC).", "RPBE single point, with a search for lower electronic states, 2 runs (140 atoms): 574 to 697 s each on 16 vCPUs (AMD EPYC).", "r²SCAN+rVV10 force constants by finite differences in the DFT code, 2 runs (140 atoms): 513 to 972 s each on 16 vCPUs (Intel Xeon)."]}